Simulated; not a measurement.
{"film": "amorphous InGaZnO₄ of low density (5.24 g/cm³)", "defect": "one H in an oxygen vacancy", "method": "Plane-wave PAW DFT in VASP 6.6.1, with the potentials In_d, Ga_d_GW, Zn, O and H, at 450 eV, in a periodic amorphous cell of about 72 metal atoms, made self-consistent at the one k-point (¼, ¼, ¼). Each run begins with a rough one in PBEsol, which in a charged cell gives a BRMIX warning, as it starts from neutral atoms. Every run is a single point at a structure that r²SCAN relaxed in our DFT code, in a cell that a learned potential had quenched. A defect's structure is a minimum from a search about one site. It needn't be the lowest there, nor its charge the stable one. The cell has one defect for about 100 O, and a uniform background cancels any charge. Its O are matched to the perfect film's by the least movement, which also names any vacant site, and a distance from the defect is from the nearest of that site and its H. r²SCAN and LAK are meta-GGAs, and HSE06 is a screened hybrid. A hyperfine coupling, as ESR or ENDOR sees it, is between the cell's one unpaired electron and a nucleus, with the atoms at rest, scalar relativity and no spin–orbit coupling. It has an isotropic (Fermi contact) part and a dipolar one, and its principal values include both. The core's polarisation is included for O, and left out for the metals. The nuclear g-factors are 5.586 for ¹H, −0.758 for ¹⁷O, 1.231 for ¹¹⁵In, 1.344 for ⁶⁹Ga and 0.350 for ⁶⁷Zn, from PySCF's table. An atom's spin is that within its own sphere, so the atoms' spins add up to less than one, and H's small sphere holds only about 37% of a neutral H atom's. The spread is the share of the atoms over which the spin lies, by the participation ratio of their spins' sizes. The pattern's standard deviation is that in field of all the ESR lines together, resolved splittings included, from the couplings of all the cell's In, Ga and H, taken as those isotopes, over all directions, at a g of 2 and in a much greater field. It isn't one line's width, and where one nucleus gives most of it, ESR may see separate lines. In, Ga and Zn count as bonded to O within 2.65, 2.35 and 2.5 Å, and to H within 2.45, 2.2 and 2.25, and H to O within 1.3.", "film's_making": "The film is modelled by 8 cubic, periodic and stoichiometric cells of 168 atoms, with no surface and no hydrogen of their own. A learned potential cooled each from a melt, at 10 K/ps from 1,900 to 700 K, in a swollen box that it then released, which left it less dense, with wider voids. r²SCAN relaxed the cells to zero pressure, though a cube keeps a shear stress of about 1 GPa, and aged them: it put a vacancy (neutral, and +2) or a proton at each O, or a hydride beside each metal atom, relaxed, undid that and relaxed again, and kept any form that was over 0.04 eV lower with no O–O or metal–metal bond. A wider search can still find lower ones. A sputtered or ALD film isn't made so, and its structure may differ.", "known_errors": "Such a form is almost never the stable one, and many sites have none. Of about 2,100, 99% lay over the mean of the two neighbouring charges in HSE06, and a neutral H atom by 1.7 to 3.2 eV. In eight small radicals in r²SCAN, each element's largest principal values were on average within 3% of those of PySCF with all electrons. In another, whose spin lies in a p orbital of O, r²SCAN's isotropic part there was 50% too large, and HSE06's 4%. At a Zn with spin in its d shell, the core's term that is left out can exceed the isotropic coupling. In six defects' cells in r²SCAN, four k-points moved the largest isotropic coupling by at most 3%, though in three the gap closed, so a larger cell, which wasn't tried, might not hold the electron so. LAK's and HSE06's values are at r²SCAN's structure, and would differ at their own. No second code has repeated a film.", "lab_check": "Against the largest principal values at ten nuclei, of interstitial Zn in ZnSe, H in CaF₂, muonium in MgO and the radicals ZnH, GaO and InO, HSE06's median miss was 5%, with eight within 30%, which passes our bars of 15% and three quarters. r²SCAN's was 5%, and LAK's 6%. But the only Ga and In among them, in GaO and InO, were 46 and 68% too small in HSE06, 30 and 44% in r²SCAN, and 10 and 12% in LAK. We found no measured coupling of a vacancy, or in a film.", "series": "Hyperfine couplings: single H atoms in oxygen vacancies in amorphous InGaZnO₄ of low density (5.24 g/cm³)", "cell": {"name": "cell 3, site 144, from a later search", "atoms_with_no_defect": "In24 Ga24 Zn24 O96", "side_Å": 13.47, "film's_density_g/cm³": 5.24}, "charge": "0", "hydrogen_is": "H on metal", "metals_about_the_vacant_site_in_the_perfect_film": "In2Zn2", "atoms_within_4_Å_of_the_defect_or_described_below,_by_their_numbers_in_this_cell,_xyz_in_Å": "the vacant site: 0.14 0.30 -0.28; H 167: 0.00 0.00 0.00; In 20: 0.40 -0.34 1.67; Zn 54: -1.55 1.40 -1.49; In 19: 1.11 0.59 -2.49; Zn 59: 0.99 2.71 -0.13; O 162: 2.40 1.57 -0.75; O 96: 0.29 2.36 1.78; O 119: -2.79 1.23 0.06; O 131: -0.92 3.21 -0.76; O 114: -1.20 -1.08 2.78; O 147: 1.77 -1.91 1.94; O 128: -2.86 -1.75 0.07; O 164: 1.85 0.48 3.03; O 103: 2.74 -0.74 -2.71; O 85: -2.53 0.63 -2.95; Zn 65: -2.43 -2.26 1.90; Ga 41: -3.84 -0.23 0.44; O 125: -0.11 -0.36 -4.13; In 17: 0.19 0.44 -6.01", "electrons": "one more than O²⁻, OH⁻, H⁻ and H₂ need", "spin's_spread": {"r²SCAN": 0.04, "LAK": 0.038, "HSE06": 0.033}, "atom_with_the_most_spin_in_its_sphere": {"r²SCAN": "In 19", "LAK": "In 19", "HSE06": "In 19"}, "nuclei,_which_are_any_H_and_the_atoms_with_the_most_spin_or_contact_density": [{"nucleus": "¹H of atom 167", "neighbours_(and_how_many_O_each_metal_has)": "In at 1.75 Å (3 O); nearest O at 2.97 and 2.97 Å", "spin_in_s,_p_and_d": {"r²SCAN": "0.005 0.002 0.000", "LAK": "0.003 0.002 0.000", "HSE06": "0.003 0.002 0.000"}, "isotropic_coupling_MHz": {"r²SCAN": 18.7, "LAK": 14.1, "HSE06": 12.6}, "principal_values_MHz": {"r²SCAN": [12.9, 13.5, 29.7], "LAK": [8.1, 8.8, 25.4], "HSE06": [6.3, 6.9, 24.5]}}, {"nucleus": "¹¹⁵In of atom 19", "neighbours": "O at 2.12, 2.25, 2.26 and 2.38 Å; nearest metal Zn at 2.96 Å", "from_the_defect_Å": 2.42, "in_the_perfect_film": "O at 1.99, 2.11, 2.12 and 2.14 Å; nearest metal In at 3.11 Å", "moved_from_there_Å": 2.33, "spin_in_s,_p_and_d": {"r²SCAN": "0.169 0.073 0.001", "LAK": "0.181 0.080 -0.002", "HSE06": "0.196 0.073 0.004"}, "isotropic_coupling_MHz": {"r²SCAN": 5323, "LAK": 5376, "HSE06": 5609}, "principal_values_MHz": {"r²SCAN": [5248, 5253, 5468], "LAK": [5291, 5300, 5535], "HSE06": [5526, 5535, 5765]}}, {"nucleus": "¹⁷O of atom 125", "neighbours_(and_how_many_O_each_metal_has)": "Ga at 1.89 Å (4 O), In at 2.07 Å (5 O), In at 2.26 Å (4 O)", "from_the_defect_Å": 3.91, "in_the_perfect_film": "Ga at 1.80 Å (4 O), In at 2.01 Å (5 O), In at 2.20 Å (6 O)", "moved_from_there_Å": 1.32, "spin_in_s,_p_and_d": {"r²SCAN": "0.007 0.058 0.000", "LAK": "0.007 0.060 0.000", "HSE06": "0.008 0.058 0.000"}, "isotropic_coupling_MHz": {"r²SCAN": -64.0, "LAK": -66.2, "HSE06": -66.1}, "principal_values_MHz": {"r²SCAN": [-52.6, -52.9, -86.6], "LAK": [-55.1, -55.8, -87.8], "HSE06": [-54.3, -54.5, -89.5]}}, {"nucleus": "¹⁷O of atom 162", "neighbours_(and_how_many_O_each_metal_has)": "Zn at 1.92 Å (4 O), In at 2.16 Å (5 O), In at 2.38 Å (4 O), In at 2.41 Å (6 O)", "from_the_defect_Å": 2.63, "in_the_perfect_film": "Zn at 2.10 Å (5 O), In at 2.11 Å (4 O), In at 2.21 Å (5 O), In at 2.29 Å (6 O)", "moved_from_there_Å": 0.3, "spin_in_s,_p_and_d": {"r²SCAN": "0.006 0.059 0.000", "LAK": "0.006 0.060 0.000", "HSE06": "0.006 0.060 0.000"}, "isotropic_coupling_MHz": {"r²SCAN": -52.0, "LAK": -53.2, "HSE06": -52.7}, "principal_values_MHz": {"r²SCAN": [-40.4, -40.9, -74.8], "LAK": [-42.5, -42.7, -74.4], "HSE06": [-40.5, -41.1, -76.4]}}, {"nucleus": "⁶⁷Zn of atom 54", "neighbours": "O at 1.91, 1.98 and 2.06 Å; nearest metal Ga at 2.83 Å", "from_the_defect_Å": 2.35, "in_the_perfect_film": "O at 1.87, 1.95 and 1.96 Å; nearest metal Ga at 3.10 Å", "moved_from_there_Å": 0.93, "spin_in_s,_p_and_d": {"r²SCAN": "0.015 0.023 0.016", "LAK": "0.015 0.024 0.015", "HSE06": "0.017 0.024 0.013"}, "isotropic_coupling_MHz": {"r²SCAN": 67.9, "LAK": 62.6, "HSE06": 70.1}, "principal_values_MHz": {"r²SCAN": [60.2, 64.5, 78.9], "LAK": [54.5, 58.7, 74.5], "HSE06": [62.8, 66.4, 81.1]}}, {"nucleus": "¹¹⁵In of atom 20", "neighbours": "O at 2.09, 2.10 and 2.15 Å; H at 1.75 Å; nearest metal Ga at 3.05 Å", "from_the_defect_Å": 1.75, "in_the_perfect_film": "O at 2.02, 2.18, 2.20, 2.21 and 2.24 Å; nearest metal Ga at 3.07 Å", "moved_from_there_Å": 0.43, "spin_in_s,_p_and_d": {"r²SCAN": "0.028 0.019 0.001", "LAK": "0.031 0.022 0.000", "HSE06": "0.030 0.018 0.001"}, "isotropic_coupling_MHz": {"r²SCAN": 867, "LAK": 875, "HSE06": 847}, "principal_values_MHz": {"r²SCAN": [848, 848, 906], "LAK": [854, 855, 917], "HSE06": [828, 829, 885]}}, {"nucleus": "¹¹⁵In of atom 17", "neighbours": "O at 2.07, 2.07, 2.11, 2.12 and 2.32 Å; nearest metal Zn at 2.96 Å", "from_the_defect_Å": 5.73, "in_the_perfect_film": "O at 2.01, 2.05, 2.15, 2.16 and 2.23 Å; nearest metal Zn at 3.07 Å", "moved_from_there_Å": 0.16, "spin_in_s,_p_and_d": {"r²SCAN": "0.003 0.001 0.001", "LAK": "0.003 0.001 0.001", "HSE06": "0.003 0.001 0.001"}, "isotropic_coupling_MHz": {"r²SCAN": 90.8, "LAK": 75.2, "HSE06": 79.6}, "principal_values_MHz": {"r²SCAN": [88.2, 88.7, 95.6], "LAK": [72.3, 72.9, 80.4], "HSE06": [77.0, 77.4, 84.6]}}], "ESR_pattern's_standard_deviation_mT": {"whole": {"r²SCAN": 553.7, "LAK": 559.1, "HSE06": 582.3}, "without_the_nucleus_that_adds_most": {"r²SCAN": 90.1, "LAK": 90.6, "HSE06": 87.8}}, "run_times": ["r²SCAN single point with spin, and hyperfine couplings, in VASP (168 atoms): 1,761 s on 16 vCPUs (Intel Xeon).", "LAK single point with spin, and hyperfine couplings, in VASP (168 atoms): 1,867 s on 16 vCPUs (Intel Xeon).", "HSE06 single point with spin, and hyperfine couplings, in VASP (168 atoms): 3,710 s on 32 vCPUs (AMD EPYC)."]}